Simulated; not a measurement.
{"formula": "MoS2", "space_group": "P6_3/mmc", "property": "point defect", "of": {"defect": "interstitial Ni"}, "method": {"name": "DD-RSH-CAM supercell at one k-point, with the atoms relaxed from where r²SCAN+rVV10 left them after a search in PBEsol, and corrected for its size, with r²SCAN+rVV10's changes of energy in a larger supercell of 114 atoms", "program": "VASP 6.6.1, with our DFT code for the band gap and the permittivities, and pydefect 0.10.1 for the correction", "known_error": "Only four levels of V to Ni in semiconductors were checked, which were 0.5 eV from measured ones on average and up to 1.2; those tests had no larger supercell and no relaxation in the hybrid. This method failed a later check on impurities of many sorts, though it would have passed without the cases in Ge. It missed 6 of 24 measured levels, and we allowed at most a fifth. With each missed one put at a band edge, it was off by 19% of the gap on average, and a guess of mid-gap by 28%. That leaves out 82 more, which it hadn't settled or hadn't been run for. Of the 17 in hosts other than Ge it missed 3, and was off by 14%, against that guess's 25%."}, "notes": ["Charges from +4 to 0 were calculated, in a supercell of 54 atoms whose images lie 9.5 Å apart. There, at one mean-value k-point, away from Γ, VASP relaxed 27 defect structures with PBEsol, and then, with r²SCAN+rVV10, the best at each charge that the defect held. A relaxation stops, often at its first step in the second functional, once it is predicted to gain under 4 meV more in the first or 8 meV in the second, and that gain is counted. One that runs out of steps may have up to 50 meV left. The size correction (after Kumagai and Oba) uses a static permittivity of 5.8 to 14.8 by axis.", "Where Ni has a partly filled d or f shell, its levels are less sure, since its starting structures and spins come from semilocal functionals, and a hybrid too can misplace such a shell.", "Only its likeliest places were calculated, so a lower one may have been missed. Only the nearest neighbours are listed, so longer bonds may be left out."], "caution": "Some of these results are doubtful; see the notes after them.", "structure": {"cell": {"a": 3.173, "c": 12.435}, "sites": [["Mo", "2c", "1/3", "2/3", 0.25], ["S", "4f", "1/3", "2/3", 0.6249]], "relaxed_in": "r²SCAN+rVV10", "starting_structure": "a measured one from the Crystallography Open Database"}, "values": {"host_band_gap_eV": 1.47, "stable_charges": [2, 1, 0], "further_charges_may_be_stable": true, "transition_levels": [{"charges": "+2/+1", "above_valence_band_eV": 0.99, "below_conduction_band_eV": 0.48}, {"charges": "+1/0", "above_valence_band_eV": null, "below_conduction_band_eV": null}], "capture_of_a_carrier": {"charge_before": 1, "captures": "hole", "zero_phonon_line_eV": 0.99, "relaxation_energy_eV": 0.85, "mean_phonon_energy_meV": null, "huang_rhys_factor": null, "classical_barrier_to_nonradiative_capture_eV": null, "emission_peak_if_radiative_eV": null, "emission_width_at_300_K_eV": null}}, "ground_state": {"method": "r²SCAN+rVV10", "program": "our DFT code", "energy_above_hull_meV_per_atom": 0, "magnetic_order": "none"}, "notes_on_the_results": {"notes": ["VASP then relaxed the perfect cell and three of the defect's structures in DD-RSH-CAM, on the same lattice but without dispersion forces. The perfect cell's atoms moved by up to 0.02 Å, which gained 0.23 eV, and the defect's structures were given the same moves beforehand. The valence-band top is the perfect cell's highest level, moved by r²SCAN's step from its k-point to the true top. The gap of 1.47 eV is DD-RSH-CAM's by our DFT code on r²SCAN's structure, less the 0.01 eV by which relaxing narrowed it at the cell's k-point. DD-RSH-CAM's share of exact exchange falls from 100% at short range to 8% at long range, which is the inverse of the crystal's electronic permittivity, and is half way between at 0.3 Å. Where a band edge is made of d levels whose shell isn't full, DD-RSH-CAM's gap can be far too wide: by 1 to 3 eV in the monoxides from MnO to NiO (Liu et al., 2020, J. Phys.: Condens. Matter 32, 015502). In our tests it is 0.7 eV too wide in TiO₂, whose shell is empty, and in LiCoO₂, whose cobalt has no moment, it is 6.5 eV where HSE06 gives 4.2.", "With r²SCAN+rVV10, VASP also relaxed the states that are stable or nearly so in a larger supercell, of 114 atoms whose images lie 13.8 Å apart, and corrected them likewise. That changed their energies by +0.07 eV at +1 and −0.01 eV at 0. DD-RSH-CAM wasn't run in that cell, and its energies at those charges are given the same changes.", "As the Fermi level rises through the gap, the defect's charge goes from +2 to +1, then 0. (+2/+1) lies 0.99 eV above the valence-band top and 0.48 eV below the conduction-band bottom. (+1/0) isn't settled: at a charge of 0, a further electron may well be held like the one before it, but this method can't show by how much. It isn't known whether the defect can turn negative.", "Counting from the valence-band top, the study from r²SCAN+rVV10's energies, in HSE06's gap of 1.5 eV, has (+1/0) at 0.16 eV. That puts (+1/0) 1.31 eV below HSE06's conduction-band bottom.", "At a charge of +2, with two unpaired electrons and 81% of the atoms' spin on one Ni, it has 6 S at 2.43 to 2.46 Å. At a charge of +1, with one unpaired electron and 83% of the atoms' spin on one Ni, it has 4 S at 2.17 to 2.27 Å.", "The defect's own relaxation in DD-RSH-CAM gained 0.06 eV at +2, 0.28 eV at +1 and 0.00 eV at 0.", "At a charge of +1 the defect can capture a hole from the valence-band top, which frees 0.99 eV. The atoms then rearrange, by 27.9 amu^½ Å in mass-weighted distance, and give 0.85 eV to phonons, so the emission peaks at 0.14 eV. Of that relaxation, 0.09 eV is the correction for the cell's size, mostly for the ions' polarisation beyond it. The motion and its forces are only those within the cell. An atom moves by 1.5 Å or more, so that distance is too long if a like site lies nearer. By the forces that set off that motion, the phonons' mean energy is 10 meV, and so the Huang–Rhys factor is 83. That makes the band 0.22 eV wide at half its height in the cold, and 0.50 eV at 300 K. The two states' parabolas cross 0.01 eV up, which is the classical barrier to capture without light. Any error in DD-RSH-CAM's gap passes into these energies. One pair of parabolas doesn't describe so long a move, so the phonons' energy, the Huang–Rhys factor and the barrier can't be trusted. This isn't the light of a transition within Ni's own d or f shells, which wasn't calculated. By these energies so much of what the capture frees goes to phonons that it would hardly give light, so its peak and width are only for information. This hybrid's light wasn't checked against measurement.", "These further numbers aren't settled. By DD-RSH-CAM's own states, at +2, +1 and 0, (+1/0) lies 0.20 eV inside the conduction band.", "The functionals r²SCAN+rVV10, HSE06 and DD-RSH-CAM agree that this defect can turn positive (a donor level), but not on its charges: in r²SCAN+rVV10 and HSE06 it is stable at a charge of +1 and 0; in DD-RSH-CAM at +2, +1 and 0. A level counts here however deep it is, and needn't dope the crystal. Further charges may be stable in each. The one level that can be compared is (+1/0): r²SCAN+rVV10 and HSE06 put it 11% and 34% of the way up their gaps, and differ by 23% of the gap. Levels that aren't settled in DD-RSH-CAM are left out of this comparison, and the functionals may differ more on those. These results aren't independent: each hybrid starts from r²SCAN+rVV10's structures and spins and tries no other charge, and r²SCAN+rVV10 takes HSE06's band edges.", "Across a series of dopants between the atoms in this crystal, r²SCAN+rVV10 and HSE06 mostly agree on the trend of the levels that both give as values. Among 18 dopants, 64 pairs of those levels have the same charges and lie at least 5% of the gap apart in some functional, and both put 55 of these pairs in the same order. That leaves out any level that one of them doesn't settle, on which they may agree less. On whether a dopant can turn positive, negative, both or neither anywhere in the gap, they agree for 22 of the 23 whose stable charges both give. DD-RSH-CAM has too few of those levels to be compared.", "The remaining notes are on the crystal's structure and ground state.", "At its size, the gap in r²SCAN+rVV10 is typically 20 to 40% too narrow, by our tests, and can be under half the real one."]}, "run_times": {"this_property": ["Our DFT code, r²SCAN DFPT permittivity and Born charges with their ground state (6 atoms, 243 k-points, further k-points of its own for the field's response): 32 s on 4 vCPUs (Intel Xeon).", "Our DFT code, RPA@r²SCAN dielectric matrix at one q-point with its ground state (6 atoms, 9 k-points, 973 empty bands, 150 eV screening cutoff): 5 s on 16 vCPUs (AMD EPYC).", "Our DFT code, DD-RSH-CAM single point (6 atoms, 243 k-points): 16 s on 16 vCPUs (AMD EPYC).", "Our DFT code, DD-RSH-CAM's screened stand-in single point with band energies (6 atoms, 243 k-points, bands at 4 k-points): 43 s on 16 vCPUs (AMD EPYC).", "Our DFT code, r²SCAN single point, 2 runs (6 atoms): 4 s (98 k-points) and 9 s (432 k-points) on 4 vCPUs (Intel Xeon).", "Our DFT code, r²SCAN single point with band energies, 4 runs (6 atoms): from 7 s (98 k-points, bands at 8 k-points) to 11 s (98 k-points, bands at 79 k-points) on 4 vCPUs (Intel Xeon), summing to 34 s.", "Our DFT code, HSE06 single point with band energies (6 atoms, 243 k-points, bands at 4 k-points): 47 s on 16 vCPUs (Intel Xeon).", "Our DFT code, r²SCAN DFPT Γ-point phonons, permittivity and Born charges with their ground state (6 atoms, 243 k-points, further k-points of its own for the field's response): 12 s on 16 vCPUs (Intel Xeon).", "pydefect, finite-size charge corrections, 32 runs: 2 to 3 s each on 4 vCPUs, summing to 79 s.", "Its runs, timed or not, include those on the perfect crystal, and the semilocal search for the defect's structures."]}}